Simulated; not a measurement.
{"formula": "ZrPd7Ga2", "space_group": "I4/mmm", "property": "orbital make-up of the electronic states", "method": {"name": "r²SCAN, with Löwdin's projections of the states", "program": "our DFT code", "known_error": "In our tests on 61 crystals, our DFT code and VASP agreed within 0.05 eV on a centre and 1 point on a share nine times in ten, but another choice of orbitals often changes a share by 10 to 60% of itself, and typically moves a centre by 0.1 eV, or by 0.3 for an early metal's d and 0.7 for a metal's p."}, "notes": ["Our DFT code projects the states on free atoms' orbitals, made orthogonal by Löwdin's method, and our own script averages over energy, so counts and shares are approximate.", "A shell's centre is the mean energy of the middle 80% of its filled states, over all its element's atoms, and its marks are the means around their 10% and 90% points. Its count includes its share of the bonds, so a formally empty shell has one too.", "Energies are from the Fermi level, and states are counted down to −12 eV, or −17 for Zr 4d, Ga 4s and Ga 4p. A shell may have gaps between its marks, so its centre is a mean and needn't be a level. Weight in a distant band can pull a mark far out, and the centre too.", "Densities of states are of both spins, and are converged to about 5%, except beside narrow peaks and in dips. Those at the Fermi level are averaged over about 0.1 eV, so beside a steep edge they take in its tail.", "The rest of the states lies in shells that aren't named, such as most elements' outer s, or in no orbital, as between the atoms. Most metals' empty p shells aren't projected on, so their neighbours' counts and shares take in part of that weight."], "values": {"filled_shells": {"Zr 4d": {"electrons_per_atom": 2.7, "centre_eV": -3.31, "lower_mark_eV": -5.2, "upper_mark_eV": -0.8}, "Pd 4d": {"electrons_per_atom": 9.3, "centre_eV": -3.3, "lower_mark_eV": -5.0, "upper_mark_eV": -1.7}, "Ga 4s": {"electrons_per_atom": 1.2, "centre_eV": -7.18, "lower_mark_eV": -8.6, "upper_mark_eV": -1.8}, "Ga 4p": {"electrons_per_atom": 2.1, "centre_eV": -3.61, "lower_mark_eV": -5.6, "upper_mark_eV": -1.0}}, "states_at_the_fermi_level_per_eV_per_atom": 0.35, "mean_states_per_eV_per_atom_in_ranges_from_the_fermi_level": {"−1.5 to 0 eV": 0.44, "−0.3 to 0 eV": 0.2, "0 to 0.3 eV": 0.29, "0 to 1.5 eV": 0.42}, "shares_at_the_fermi_level_percent": {"Pd 4d": 35, "Ga 4p": 16, "Zr 4d": 14, "Ga 4s": 10, "the rest": 26}, "states_at_the_fermi_level_per_eV_per_atom_of_its_element": {"Zr 4d": 0.48, "Pd 4d": 0.17, "Ga 4s": 0.17, "Ga 4p": 0.28}}, "structure": {"cell": {"a": 4.041, "c": 19.812}, "sites": [["Zr", "2a", 0, 0, 0], ["Pd", "2b", 0, 0, 0.5], ["Pd", "4d", 0, 0.5, 0.25], ["Pd", "8g", 0, 0.5, 0.099], ["Ga", "4e", 0, 0, 0.3248]], "relaxed_in": "r²SCAN", "starting_structure": "a calculated one from the Alexandria database"}, "ground_state": {"method": "r²SCAN", "program": "our DFT code", "energy_above_hull_meV_per_atom": 52, "magnetic_order": "none"}, "notes_on_the_results": {"notes": ["Within 1.5 eV of the Fermi level the density of states, per eV and atom and averaged over about 0.1 eV, is highest (0.99) at −1.40 eV. Within 1.5 eV of the Fermi level it is lowest (0.11) at −0.25 eV."]}, "run_times": {"this_property": ["Our DFT code, r²SCAN single point with density of states (10 atoms, 9×9×9 k-mesh, 17×17×17 k-mesh for the density of states): 34 s on 16 vCPUs (Intel Xeon)."]}}